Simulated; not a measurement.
{"film": "Ni2Si", "face": "δ-Ni₂Si(100)", "precursor": "NiCp(NO)", "co_reactants": ["SiH3CH3"], "abbreviations": {"CpH": "cyclopentadiene, C5H6", "Cp": "cyclopentadienyl, C5H5"}, "about": "A calculated cycle of thermal atomic layer deposition (ALD), in growth on one face of the film itself, so it says nothing of nucleation on another material. Its values are calculated, and use a measurement only where they say so. The precursor and the process may never have been tried, and volatility wasn't calculated. * marks an adsorbed species, (g) a gas and (s) a solid. Formulas show which atoms are joined, and no multiple bonds.", "caveat": "In rev-vdW-DF2's tests of this slab with Cl, CO and an adatom, a finer k-mesh than the energies' moved an energy of adsorption by up to 0.007 eV (0.5%), a wider cell (where the site was the same) by 0.009 eV (0.7%), and more held layers by 0.07 eV (5.0%), where the percentages are of those energies' mean size. The film is taken to be this form of the crystal, though it may grow in another, or be amorphous.", "series": ["Thermal ALD on δ-Ni₂Si(100) with SiH3CH3, in which the metal's precursor changes", "Thermal ALD on δ-Ni₂Si(100) from NiCp(NO), in which the co-reactant changes", "Thermal ALD from NiCp(NO) and SiH3CH3, in which the film or its face changes"], "conditions": "NiCp(NO) at 10 Pa for 2 s, then SiH3CH3 at 100 Pa for 10 s, each followed by 5 s in vacuum.", "method": {"slab": "The slab was cut from the crystal at rev-vdW-DF2's lattice (a = 5.016, b = 3.715, c = 7.040 Å), and is 6.9 Å thick, with its lowest 44% of atoms held and Ni outermost. In rev-vdW-DF2 it had the lowest surface energy, by only 1 to 3%, of 57 endings of 9 low-index faces that aren't polar, each in its smallest cell, at chemical potentials midway between those of the film's equilibria with its two neighbouring solids.", "dft": "Plane-wave PAW DFT in our DFT code. Each adsorbed fragment and each step was calculated alone on a slab about 11 to 14 Å wide. Learned potentials proposed poses and paths, and rev-vdW-DF2 gave the structures and the adsorbates' harmonic vibrations. r²SCAN+rVV10, optB88-vdW and RPBE are single points on those. optB88-vdW is close kin to rev-vdW-DF2, so their agreement shows little. RPBE has no dispersion, and can leave a molecule unbound on those structures, which acts as a false barrier to its landing, so its kinetics means little for bulky precursors.", "network": "The steps were listed by rule: the loss of each ligand, the scissions of small fragments, chosen transfers of H and of ligands, and the ways to volatile products. A step outside that list may be faster. A metal complex or silane that any of our cycles doses is taken only in the pose in which it lands, even where a step makes it on the face. Some have a form that is lower by 0.2 to about 2 eV, so such a step can be far too slow. A larger ligand breaks down only by the one or two routes that a rough search with the learned potential PET-MAD found easiest, and takes H in one order. That choice matters: for one Ru precursor, adding other cycles' carbon fragments cut the growth 7 to 600 times, and the precursor's own deposition thousands of times.", "rates": "Harmonic transition-state theory, on the adsorbates' own modes less a saddle's lowest, with those under 50 cm⁻¹ raised to that, and ideal gases with their full entropy. There's no tunnelling, and equivalent paths count once. Diffusion and a molecule's landing in its adsorbed state are assumed to have no barrier. An atom joins or leaves a solid, with no barrier, as a bare adatom. On a flat face a lone one usually lies well above the solid, so the last ligand may leave more easily at a real step or island. A metal atom can also do so with one of the face's O, as at a kink, and in a further run with one halogen. Either can give etching, which may or may not be real. Where DFT's layers of a compound film's own elements, or of Al or Zn, gather into islands, atoms also pass straight between those and the solids, which can speed etching as well as growth, though a step's values are a lone adatom's. Other atoms first have to leave theirs.", "simulation": "Our own mean-field rate equations, with 15 sites a nm² and nothing fitted to measurements, ran from the clean face for up to 100 cycles. Residues can go on building up for thousands, so even a growth that isn't marked as still changing may later fall, or stop. By-products never return, one with a metal, Si or B but no C or H leaves no faster than its vapour pressure in that functional allows (where it isn't also a reactant, and the calculated solids and 100 Pa of O2 can make it up; RPBE's is often many powers of ten above the others', and can give false etching), and the face keeps its structure. In a cycle, residues stay on top and block the face, and a solid that their chemical potentials favour is only noted. The precursor was also run by itself, on the steps that all its cycles on this face share, and once more with its metal's carbides, nitrides, oxides and phosphides free to grow and one atomic layer of the film within reach. Any carbon of its own can also become graphite, with no barrier, in a third such run, and in no other. In those three its own O, and its N except on a nitride, are crowded as its other fragments are. No other solid has a surface of its own, so the model can miss the growth of an oxide that ends a real window. The cycles ended sooner only where they repeated exactly, or were very slow to integrate. Any others are marked as still changing if their deposit varied by over 5% plus 0.005 atoms a nm² in the last 30, unless they swing. A swing's mean can depend on the time steps. The metal and each calculated compound of the film's two elements can grow, with no barrier to nucleation or to mixing, though a bare metal atom reaches a compound only through its pure solid, and one atomic layer of the earlier film can react in each cycle, or in the whole of a reactant's run by itself. Many windows rest on that depth. Si or B that nothing takes up stays adsorbed, so its dose limits itself by assumption. Bare foreign adatoms that are under 1e-20 a site name no solid, unless the face also holds islands of them, or bare carbon chains.", "crowding": "A fragment's binding weakens as in DFT's layers of it, or of one with the same two or more atoms other than H, and steeply beyond the densest, which a small cell can make too sharp for a large ligand. Any other, and NH3, is raised by the layer's spreading pressure times its van der Waals footprint, and if it's volatile by at most its binding. Any attraction in DFT's layers is left out, unless single atoms gather into islands. A gas with a calculated vapour pressure counts as volatile above 1e-4 Pa, a sharp switch that can itself start or stop the growth. Only this cycle's own layers lend their curves, so another cycle on this face may crowd the same fragment differently. A molecule that may lie on top of the layer takes almost no room, so one that evaporates slowly can pile up past a layer. A metal complex's saddle is raised as its reactants are, and any other by the mean of its two sides. There are no hydrogen bonds between unlike species, so NH3 and H2O are hindered too much. In 5678 of our rev-vdW-DF2 calculations of a fragment or a saddle in a layer of another, made after this rule was chosen, the mean rise was 0.52 eV, and 0.80 eV by this rule, whose mean error was 0.50 eV (77% of the rises' mean size). 40% of those layers were of O, CO, Cl or F, and 75% on pure metals. A full layer can jam, since a step's products need their whole size in it, which can give a false lack of growth. Growth can be very sensitive to those sizes: making one residue 7% smaller cut one cycle's a hundredfold, and giving fragments that differ only in H their own sizes, in place of one, moved some onsets by over 200 K, in several functionals alike. The model also assumes that H crowds only H, that bare metal atoms crowd only each other, that a co-reactant's own O, N, halogen, Si, B, Al or Zn species crowd only each other (but for O beside a halide or oxide precursor), and that all the rest crowd each other. In DFT's layers those groups do crowd each other. The assumption stands in for a real layer's defects and for reactions on top of it, so the groups' amounts can add up to more than a real face holds. One further run has a single group. Where a layer was calculated in two cells, and its lone fragment binds more strongly in the wider one than in the narrower, that gain counts as part of the crowding here, also for the fragments that take its curve, and so isn't in the printed steps."}, "checks_against_measurements": ["This model missed our pass mark against published processes (70% of each outcome right, and temperatures within 50 K, better than guessing their median and 75% in order). So did an earlier version, whose cases guided its changes. It ran at its own doses, on flat faces, and is fitted to no case, but wasn't built blind to any. Growth counted, self-limited or not, at any temperature that the paper tried, unless one foreign solid stayed favoured. The figures are rev-vdW-DF2's. Its new cases are too few for a pass. Of 6 processes that grew the metal, it grew it in 3, but all of those are just old cases with one more dose. In 6 that grew an oxide or a nitride, it grew no metal, but nothing else either. For 7 precursors, its temperatures of decomposition were a mean 219 K from the published ones (42% of the absolute temperature; +162 K with its sign), or 120 K (23%; +40 K) if their carbon can become graphite, against 85 K for guessing their median. Many of the published ones are only upper bounds, and one is disputed. On the old cases, which are no test of the changes, it grew the metal in 19 of the 24 that did (RPBE in 4, and rev-vdW-DF2 in 2 if every adsorbate crowds every other), and wrongly in 3 of the 11 that didn't. It was off by 78 K (16%; +58 K) in 18 lowest reported temperatures of growth, against 47 K for guessing, and by 267 K (50%; +255 K) in 8 of decomposition, or 126 K (24%; +37 K) with graphite, against 86 K. Temperatures outside 50 to 650 °C count as those ends, and without graphite 9 of the 15 precursors didn't decompose below 650 °C. Most of the processes that grew the metal burn the ligands of Ru, Rh or Ir, and none confirms the model's growth from a chloride, or of a silicide or an aluminide.", "Against the tabulated enthalpies of 26 whole reactions of 12 precursors (halides, carbonyls and RuO₄), for each molecule of precursor, the mean absolute error was 1.57 eV (47% of the mean size) in rev-vdW-DF2, 1.59 (47%) in r²SCAN+rVV10, 1.94 (57%) in optB88-vdW and 1.76 (52%) in RPBE. Every one was too far uphill in every method, so the methods' spread doesn't show this error. VASP repeated three of them in all but RPBE, and was a further 0.05 to 0.36 eV uphill (2% to 13% of the error). In rev-vdW-DF2, 93 differences between them of over 0.3 eV (5.1 on average) were 15% off, and 95% had the right sign. So rev-vdW-DF2 missed our pass mark (0.5 eV and 15%). For 3 that burn two precursors' ligands, the mean absolute error was 5.53 eV (8.9% of the mean size) in rev-vdW-DF2, 4.46 (7.1%) in r²SCAN+rVV10, 5.67 (9.1%) in optB88-vdW and 4.88 (7.8%) in RPBE. So rev-vdW-DF2 missed our pass mark (the same).", "Against 15 barriers of small molecules on Ru, Rh, Ir and NiAl, derived from measurements (three are those of functionals that match molecular beams, one of them RPBE), the mean absolute error was 0.41 eV (46% of the mean size) in rev-vdW-DF2, 0.50 (55%) in r²SCAN+rVV10, 0.35 (39%) in optB88-vdW and 0.16 (18%) in RPBE. On average rev-vdW-DF2 put the 7 from the gas 0.56 eV (77%) too low, the 5 splittings on the surface 0.29 eV (31%) too low and the 3 recombinations 0.28 eV (22%) too high. In rev-vdW-DF2, 29 differences between them of over 0.2 eV (0.87 on average) were 58% off, and 86% had the right sign. So rev-vdW-DF2 missed our pass mark (0.2 eV and 25%, with differences under 50% off and 85% right in sign). RPBE met it. Trends between faces are barely tested. No measured case had a halogen, a precursor or a large ligand, or was on Mo or a silicide.", "Against 9 binding energies of H, O and small molecules on Ru, Rh and Ir, derived from measurements, the mean absolute error was 0.33 eV (29% of the mean size) in rev-vdW-DF2, 0.49 (43%) in r²SCAN+rVV10, 0.33 (29%) in optB88-vdW and 0.29 (25%) in RPBE. In rev-vdW-DF2, all of them were too strong. RPBE's error is mostly that of NH₃ and two alkanes, which it binds too weakly or not at all. In rev-vdW-DF2, 7 differences between them of over 0.2 eV (0.61 on average) were 25% off, and 100% had the right sign. So rev-vdW-DF2 missed our pass mark (0.2 eV and 25%, with differences under 50% off and 85% right in sign). Trends between faces are barely tested. No measured case had a halogen, a precursor or a large ligand, or was on Mo or a compound."], "this_network": {"fragments": 80, "steps": {"with a saddle": 114, "with no saddle on their lowest proposed path": 1}, "layers": 22}, "how_steps_are_given": "Each functional's list is the reaction energy and the barrier (electronic, in eV), and log10 of the rate constant per second at 200, 300 and 400 °C. All are for the bare face, and count from reactants that lie apart, so crowding changes them. A rate is the constant times each reactant's coverage, and a landing's is for one site at its dose's pressure. The bonds and the prefactor are rev-vdW-DF2's, and the prefactor goes with the electronic barrier at 300 °C. The lists of fastest steps rank only scissions, chosen transfers and desorption, and not additions or most other reverse steps, which may be faster.", "cycle": {"simulation": "rev-vdW-DF2's at 75 °C", "outcome": "self-limited growth, off the film's composition, with solid Si3N4 favoured", "its last cycle's balance for each Ni atom, to two figures, without traces but with side reactions, which an endless supply of gas can make huge": "NiCp(NO)(g) + 2 SiH3CH3(g) → NiSi2(s) + CpH(g) + 0.18 C2H4(g) + 1.9 H2(g) + NO(g) + 1.6 CH4(g)", "route": "One closed route along that cycle's net flows, for one unit of NiSi2. Others run beside it, so its net reaction needn't be the balance.", "net": {"reaction": "NiCp(NO)(g) + 2 SiH3CH3(g) → NiSi2(s) + CpH(g) + 3/2 H2(g) + NO(g) + 2 CH4(g)", "electronic energy, and free energy at 200, 300 and 400 °C with each gas at 1 bar, in eV": {"rev-vdW-DF2": [-0.9, -2.19, -2.47, -2.74], "r²SCAN+rVV10": [-1.12, -2.41, -2.69, -2.96], "optB88-vdW": [-0.66, -1.95, -2.22, -2.5], "RPBE": [-0.6, -1.89, -2.17, -2.44]}, "agreement": "The functionals agree on the sign at 300 °C, where they differ by up to 0.52 eV, or 22% of its mean size.", "by_other_methods": {"about": "Enthalpy at 298 K, partly from measurement. The gases and the solid's free atoms are in each method, in Gaussians, with rev-vdW-DF2's vibrations. The atoms condense by their elements' measured enthalpies of sublimation (CRC Handbook, 2000), and a compound forms from its elements in rev-vdW-DF2. It has no spin–orbit coupling, whose lowering of a heavy atom would put deposition further downhill. No rate or simulation uses it. Against the tabulated enthalpies of 12 reductions of gaseous halides and oxides by H₂, the mean absolute error was 0.46 eV (20% of the mean size) in ωB97M-V, 0.55 (23%) in ωB97M(2) and 0.35 (15%) in CCSD(T). So ωB97M-V missed our pass mark (0.5 eV and 15%). On the 26 reactions by which the slabs' methods were checked, the mean absolute error was 0.72 eV (21% of the mean size) in ωB97M-V, 0.85 (25%) in ωB97M(2) and 0.32 (9.4%) in CCSD(T). On the 3 that burn ligands, the mean absolute error was 1.68 eV (2.7% of the mean size) in ωB97M-V, 1.68 (2.7%) in ωB97M(2) and 0.32 (2.1%) in CCSD(T) (on the 1 that gave a value). No scored case had Rh or Ir. The double hybrid ωB97M(2) can break down on Ni and Co complexes: it gives 4.0 eV for Ni(CO)4 → Ni + 4 CO, over twice CCSD(T)'s 1.9. No scored case had Co.", "enthalpy_at_25_°C_eV": {"CCSD(T)": -1.17, "ωB97M-V": -2.27, "ωB97M(2)": -0.54}}}, "doses": [{"dose": "NiCp(NO)", "sum": "NiCp(NO)(g) + NO* → NiCp(NO)* + NO(g)", "steps": [{"step": "NiCp(NO)(g) → NiCp(NO)*", "rev-vdW-DF2": [-2.93, 0.0, 3.8, 3.8, 3.7], "r²SCAN+rVV10": [-3.27, 0.0, 3.8, 3.8, 3.7], "optB88-vdW": [-2.87, 0.0, 3.8, 3.8, 3.7], "RPBE": [-1.34, 0.0, 3.8, 3.8, 3.7]}, {"step": "NO* → NO(g)", "rev-vdW-DF2": [2.17, 2.17, -6.6, -2.7, 0.0], "r²SCAN+rVV10": [2.19, 2.19, -6.8, -2.9, -0.2], "optB88-vdW": [2.08, 2.08, -5.6, -1.9, 0.7], "RPBE": [1.77, 1.77, -2.3, 0.8, 3.0], "log10_prefactor": 16.4}]}, {"dose": "SiH3CH3", "sum": "NiCp(NO)* + 2 SiH3CH3(g) → NiSi2(s) + CpH(g) + 3/2 H2(g) + 2 CH4(g) + NO*", "steps": [{"step": "SiH3CH3(g) → SiH3CH3*", "times": "2", "rev-vdW-DF2": [-1.8, 0.0, 5.1, 5.0, 5.0], "r²SCAN+rVV10": [-2.1, 0.0, 5.1, 5.0, 5.0], "optB88-vdW": [-1.67, 0.0, 5.1, 5.0, 5.0], "RPBE": [-1.05, 0.0, 5.1, 5.0, 5.0]}, {"step": "SiH3CH3* → SiH2CH3* + H*", "times": "2", "rev-vdW-DF2": [-0.46, 0.19, 11.5, 11.9, 12.1], "r²SCAN+rVV10": [-0.55, 0.22, 11.2, 11.6, 11.8], "optB88-vdW": [-0.32, 0.21, 11.3, 11.6, 11.9], "RPBE": [-0.39, 0.17, 11.7, 12.0, 12.2], "bonds_at_the_saddle": "Si–H 2.19 Å", "log10_prefactor": 13.5}, {"step": "SiH2CH3* → SiHCH3* + H*", "times": "2", "rev-vdW-DF2": [0.37, 0.37, 9.8, 10.5, 11.0], "r²SCAN+rVV10": [0.42, 0.42, 9.3, 10.1, 10.6], "optB88-vdW": [0.39, 0.39, 9.5, 10.3, 10.7], "RPBE": [0.34, 0.34, 10.1, 10.7, 11.1], "bonds_at_the_saddle": "Si–H 2.38 Å", "log10_prefactor": 13.7}, {"step": "SiHCH3* → SiCH3* + H*", "times": "2", "rev-vdW-DF2": [0.05, 0.3, 10.7, 11.2, 11.6], "r²SCAN+rVV10": [0.06, 0.33, 10.3, 10.9, 11.3], "optB88-vdW": [0.08, 0.33, 10.4, 10.9, 11.3], "RPBE": [-0.04, 0.27, 11.0, 11.5, 11.8], "bonds_at_the_saddle": "Si–H 2.33 Å", "log10_prefactor": 13.8}, {"step": "NiCp(NO)* + H* → Ni(NO)* + CpH*", "note": "Its top is the highest of several saddles.", "rev-vdW-DF2": [-0.12, 0.57, 6.6, 7.6, 8.4], "r²SCAN+rVV10": [-0.08, 0.57, 6.6, 7.6, 8.4], "optB88-vdW": [-0.18, 0.62, 6.1, 7.3, 8.1], "RPBE": [-0.39, 0.61, 6.2, 7.4, 8.1], "bonds_at_the_saddle": "Ni–C 2.02 Å, C–H 1.46 Å", "log10_prefactor": 12.7}, {"step": "CpH* → CpH(g)", "rev-vdW-DF2": [2.15, 2.15, -4.3, -0.4, 2.2], "r²SCAN+rVV10": [2.41, 2.41, -7.1, -2.7, 0.3], "optB88-vdW": [2.06, 2.06, -3.3, 0.3, 2.9], "RPBE": [0.99, 0.99, 8.1, 9.8, 10.9], "log10_prefactor": 18.5}, {"step": "Ni(NO)* → Ni* + NO*", "rev-vdW-DF2": [0.09, 0.39, 7.7, 8.4, 8.9], "r²SCAN+rVV10": [0.12, 0.4, 7.7, 8.4, 8.9], "optB88-vdW": [0.09, 0.37, 8.0, 8.7, 9.1], "RPBE": [0.08, 0.5, 6.5, 7.4, 8.1], "bonds_at_the_saddle": "Ni–O 2.51 Å", "log10_prefactor": 11.9}, {"step": "SiCH3* → CH3* + Si*", "times": "2", "rev-vdW-DF2": [0.39, 0.92, 3.4, 5.0, 6.2], "r²SCAN+rVV10": [0.52, 1.13, 1.1, 3.2, 4.6], "optB88-vdW": [0.4, 0.92, 3.4, 5.1, 6.2], "RPBE": [0.49, 0.94, 3.1, 4.9, 6.0], "bonds_at_the_saddle": "C–Si 2.45 Å", "log10_prefactor": 13.1}, {"step": "CH3* + H* → CH4*", "times": "2", "rev-vdW-DF2": [-0.26, 0.57, 8.0, 9.1, 9.9], "r²SCAN+rVV10": [-0.22, 0.65, 7.1, 8.4, 9.3], "optB88-vdW": [-0.35, 0.56, 8.1, 9.2, 9.9], "RPBE": [-0.47, 0.45, 9.3, 10.2, 10.8], "bonds_at_the_saddle": "C–H 1.71 Å", "log10_prefactor": 14.1}, {"step": "CH4* → CH4(g)", "times": "2", "rev-vdW-DF2": [0.25, 0.25, 11.2, 11.5, 11.7], "r²SCAN+rVV10": [0.36, 0.36, 10.1, 10.6, 10.9], "optB88-vdW": [0.26, 0.26, 11.2, 11.5, 11.7], "RPBE": [-0.08, 0.0, 13.0, 13.1, 13.1], "log10_prefactor": 13.8}, {"step": "2 H* → H2*", "times": "3/2", "rev-vdW-DF2": [-0.04, 0.4, 9.3, 10.1, 10.7], "r²SCAN+rVV10": [-0.05, 0.37, 9.7, 10.4, 10.9], "optB88-vdW": [-0.09, 0.4, 9.4, 10.2, 10.7], "RPBE": [-0.01, 0.47, 8.7, 9.6, 10.2], "bonds_at_the_saddle": "H–H 1.59 Å", "log10_prefactor": 13.7}, {"step": "H2* → H2(g)", "times": "3/2", "rev-vdW-DF2": [0.58, 0.58, 9.0, 9.9, 10.6], "r²SCAN+rVV10": [0.73, 0.73, 7.4, 8.6, 9.5], "optB88-vdW": [0.52, 0.52, 9.7, 10.5, 11.1], "RPBE": [0.37, 0.37, 11.2, 11.7, 12.1], "log10_prefactor": 15.0}, {"step": "Ni* → Ni(s)", "reaction_energy_eV": {"rev-vdW-DF2": -0.06, "r²SCAN+rVV10": -0.2, "optB88-vdW": -0.02, "RPBE": 0.08}}, {"step": "1/2 Ni(s) + Si* → 1/2 NiSi2(s)", "times": "2", "reaction_energy_eV": {"rev-vdW-DF2": -0.05, "r²SCAN+rVV10": -0.16, "optB88-vdW": -0.03, "RPBE": 0.04}}]}]}, "competing_reactions": {"fastest_steps_of_each_reactant_and_ligand": {"NiCp(NO)*": [{"step": "NiCp(NO)* → Ni(Cp)* + NO*", "rev-vdW-DF2": [0.0, 0.61, 7.7, 8.8, 9.5], "r²SCAN+rVV10": [-0.01, 0.67, 7.0, 8.2, 9.1], "optB88-vdW": [0.02, 0.6, 7.7, 8.8, 9.6], "RPBE": [-0.16, 0.44, 9.4, 10.2, 10.8], "bonds_at_the_saddle": "Ni–N 3.31 Å", "log10_prefactor": 14.1}, {"step": "NiCp(NO)* + H* → Ni(NO)* + CpH*", "values": "as above"}, {"step": "NiCp(NO)* → Ni(cyclo[CCHCHCHCH])(NO)* + H*", "rev-vdW-DF2": [0.84, 1.07, 4.0, 5.7, 6.9], "r²SCAN+rVV10": [0.9, 1.05, 4.2, 5.9, 7.1], "optB88-vdW": [0.91, 1.21, 2.6, 4.5, 5.9], "RPBE": [0.86, 1.22, 2.5, 4.4, 5.8], "bonds_at_the_saddle": "C–H 1.90 Å", "log10_prefactor": 15.1}, {"step": "NiCp(NO)* → NiCp(NO)(g)", "rev-vdW-DF2": [2.93, 2.93, -13.4, -8.0, -4.2], "r²SCAN+rVV10": [3.27, 3.27, -16.9, -10.9, -6.7], "optB88-vdW": [2.87, 2.87, -12.7, -7.4, -3.8], "RPBE": [1.34, 1.34, 3.6, 6.1, 7.7], "log10_prefactor": 17.8}], "SiH3CH3*": [{"step": "SiH3CH3* → SiH2CH3* + H*", "values": "as above"}, {"step": "SiH3CH3* → SiH3* + CH3*", "rev-vdW-DF2": [-0.04, 0.93, 3.2, 4.8, 6.0], "r²SCAN+rVV10": [-0.16, 0.93, 3.1, 4.8, 6.0], "optB88-vdW": [0.1, 0.99, 2.5, 4.3, 5.5], "RPBE": [0.16, 1.12, 1.2, 3.2, 4.6], "bonds_at_the_saddle": "C–Si 3.36 Å", "log10_prefactor": 13.0}, {"step": "SiH3CH3* → SiH3CH3(g)", "rev-vdW-DF2": [1.8, 1.8, -2.4, 0.9, 3.1], "r²SCAN+rVV10": [2.1, 2.1, -5.6, -1.8, 0.9], "optB88-vdW": [1.67, 1.67, -1.0, 2.0, 4.1], "RPBE": [1.05, 1.05, 5.6, 7.5, 8.7], "log10_prefactor": 16.7}], "(Cp)*": [{"step": "(Cp)* → cyclo[CCHCHCHCH]* + H*", "rev-vdW-DF2": [0.65, 1.02, 2.5, 4.3, 5.6], "r²SCAN+rVV10": [0.5, 0.87, 4.2, 5.7, 6.7], "optB88-vdW": [0.74, 1.11, 1.6, 3.5, 4.9], "RPBE": [0.62, 1.07, 2.0, 3.9, 5.2], "bonds_at_the_saddle": "C–H 1.82 Å", "log10_prefactor": 13.3}, {"step": "(Cp)* → CHCHCHCHCH*", "rev-vdW-DF2": [0.86, 1.07, 1.0, 2.9, 4.3], "r²SCAN+rVV10": [0.86, 1.11, 0.6, 2.6, 4.0], "optB88-vdW": [0.87, 1.1, 0.7, 2.7, 4.1], "RPBE": [0.92, 1.13, 0.4, 2.4, 3.9], "bonds_at_the_saddle": "C–C 2.09 Å", "log10_prefactor": 12.4}], "NO*": [{"step": "NO* → N* + O*", "rev-vdW-DF2": [-1.4, 1.03, 1.5, 3.3, 4.6], "r²SCAN+rVV10": [-1.7, 0.96, 2.2, 3.9, 5.1], "optB88-vdW": [-1.48, 1.02, 1.5, 3.3, 4.6], "RPBE": [-0.91, 1.37, -2.2, 0.3, 2.0], "bonds_at_the_saddle": "N–O 1.53 Å", "log10_prefactor": 12.3}, {"step": "NO* → NO(g)", "values": "as above"}]}, "the_precursor_alone": {"about": "One dose and purge of the precursor on the clean face at 400 °C, in rev-vdW-DF2's simulation.", "gases_given_off_less_taken_up_per_nm2": {"NiCp(NO)(g)": -6.5, "NO(g)": 6.3, "H2(g)": 2.7, "CpH(g)": 2.2, "N2(g)": 0.1, "C2H2(g)": 0.0059}, "left_on_each_nm2": {"cyclo[CCCHCHCH]*": 3.5, "Ni*": 3.3, "cyclo[CH(Si)CHCHCHCH]*": 0.51, "CHCHC*": 0.23, "C2*": 0.22, "O*": 0.2}, "one_of_its_routes": "NiCp(NO)(g) → Ni* + 2/3 CpH(g) + 1/3 cyclo[CCCHCHCH]* + NO(g)", "steps": [{"step": "NiCp(NO)(g) → NiCp(NO)*", "values": "as above"}, {"step": "NiCp(NO)* → Ni(Cp)* + NO*", "times": "1/3", "values": "as above"}, {"step": "Ni(Cp)* → Ni(cyclo[CCHCHCHCH])* + H*", "times": "1/3", "rev-vdW-DF2": [0.58, 0.79, 6.1, 7.2, 8.1], "r²SCAN+rVV10": [0.54, 0.74, 6.5, 7.6, 8.4], "optB88-vdW": [0.72, 0.96, 4.2, 5.8, 6.8], "RPBE": [0.68, 0.96, 4.2, 5.7, 6.8], "bonds_at_the_saddle": "C–H 1.91 Å", "log10_prefactor": 14.2}, {"step": "Ni(cyclo[CCHCHCHCH])* → Ni* + cyclo[CCHCHCHCH]*", "times": "1/3", "rev-vdW-DF2": [0.41, 0.71, 4.7, 6.1, 7.0], "r²SCAN+rVV10": [0.43, 0.78, 4.0, 5.4, 6.5], "optB88-vdW": [0.34, 0.64, 5.4, 6.7, 7.5], "RPBE": [0.25, 0.64, 5.5, 6.7, 7.6], "bonds_at_the_saddle": "Ni–C 3.31 Å", "log10_prefactor": 12.3}, {"step": "cyclo[CCHCHCHCH]* → cyclo[CCCHCHCH]* + H*", "times": "1/3", "rev-vdW-DF2": [0.2, 0.76, 6.9, 8.1, 8.9], "r²SCAN+rVV10": [0.19, 0.83, 6.1, 7.4, 8.3], "optB88-vdW": [0.21, 0.79, 6.6, 7.8, 8.7], "RPBE": [0.29, 0.81, 6.4, 7.7, 8.5], "bonds_at_the_saddle": "C–H 1.85 Å", "log10_prefactor": 14.8}, {"step": "NiCp(NO)* + H* → Ni(NO)* + CpH*", "times": "2/3", "values": "as above"}, {"step": "CpH* → CpH(g)", "times": "2/3", "values": "as above"}, {"step": "Ni(NO)* → Ni* + NO*", "times": "2/3", "values": "as above"}, {"step": "NO* → NO(g)", "values": "as above"}]}, "by_thermodynamics": {"about": "Each reactant's most favourable overall reaction by itself or with the film, whatever its rate, among the calculated solids and this network's gases, by rev-vdW-DF2's free energy at 300 °C.", "NiCp(NO)": {"reaction": "29/4 Ni2Si(s) + NiCp(NO)(g) → 1/2 Ni31Si12(s) + 1/4 Si3N4(s) + 1/2 SiO2(s) + 15/4 C(s) + 5/4 CH4(g)", "electronic energy, and free energy at 200, 300 and 400 °C with each gas at 1 bar, in eV": {"rev-vdW-DF2": [-7.29, -7.07, -7.02, -6.96], "r²SCAN+rVV10": [-7.96, -7.74, -7.69, -7.63], "optB88-vdW": [-7.83, -7.61, -7.56, -7.5], "RPBE": [-5.77, -5.54, -5.49, -5.44]}, "agreement": "The functionals agree on the sign at 300 °C, where they differ by up to 2.20 eV, or 32% of its mean size."}, "SiH3CH3": {"reaction": "SiH3CH3(g) → SiC(s) + 3 H2(g)", "electronic energy, and free energy at 200, 300 and 400 °C with each gas at 1 bar, in eV": {"rev-vdW-DF2": [-0.01, -1.2, -1.38, -1.57], "r²SCAN+rVV10": [0.08, -1.11, -1.29, -1.48], "optB88-vdW": [0.03, -1.17, -1.35, -1.53], "RPBE": [0.6, -0.59, -0.77, -0.96]}, "agreement": "The functionals agree on the sign at 300 °C, where they differ by up to 0.61 eV, or 51% of its mean size."}}, "decomposition_in_the_gas": {"method": "Single points in Gaussian bases in our DFT code, on PBE0-D3(BJ) structures, for the single steps that a search with the learned potential OrbMol-v2 found likeliest. Saddles have transition-state theory's rates, and bonds that break without one a ceiling, from rejoining at every collision. The rates are for 10 Pa of the vapour in 100 Pa of N2, and are forward ones alone, so less is lost where the products rejoin. Surfaces, chains and routes of several steps aren't counted, and can be far faster. Against 5 measured rates of silanes' and aluminium alkyls' eliminations at high pressure, the rates were off by a mean factor of 18.1 in ωB97M-V, 19.8 in PBE0-D3(BJ) and 86.0 in r²SCAN-D4. As free-energy barriers, in ωB97M-V, 8 differences between them of over 0.2 eV (0.68 on average) were 29% off, and 100% had the right sign. So ωB97M-V missed our pass mark (tenfold, with differences under 50% off and 85% right in sign). No transition metal's rate was checked, nor the slowing at low pressure. These rates aren't in the simulation.", "NiCp(NO)": {"fastest_at_400_°C": "NiCp(NO) → NiCp + NO", "doubts": ["Some of these results are doubtful; see the notes after them."], "log10 of a ceiling on the calculated channels' forward rate per second at 200, 300 and 400 °C": {"ωB97M-V": [-5.5, -1.3, 1.3], "PBE0-D3(BJ)": [-10.2, -5.0, -1.4], "r²SCAN-D4": [-22.2, -14.8, -9.7], "ωB97M(2)": [-17.9, -11.3, -6.7], "CCSD(T)": [-17.3, -10.8, -6.3]}, "notes_on_the_results": {"doubts": ["ωB97M-V's energy of NiCp(NO) → NiCp + NO is 108 kJ/mol below CCSD(T)'s 351 (both electronic), so the main value is unsure."]}}, "SiH3CH3": {"fastest_at_400_°C": "SiH3CH3 → SiHCH3 + H2", "doubts": ["This molecule is one of the check's. At 915 °C and high pressure, ωB97M-V's rate for single molecules is 1.8 times too slow."], "log10 of the calculated channels' forward rate per second at 200, 300 and 400 °C": {"ωB97M-V": [-14.1, -9.2, -5.7], "PBE0-D3(BJ)": [-12.9, -8.2, -4.9], "r²SCAN-D4": [-12.6, -7.9, -4.7], "ωB97M(2)": [-15.1, -10.0, -6.4], "CCSD(T)": [-14.6, -9.5, -6.0]}}}}, "simulated_growth": {"about": "Simulated every 25 °C. Growth is the metal's atoms a nm² in the last cycle, and counts from 0.15. It's unlimited, as in chemical vapour deposition, if it's over 30 or if a dose of the precursor by itself still deposits over a quarter as much after 200 to 1,900 s of it, on the shared steps, which lack any traps or routes that this cycle's add. That deposit may then still be changing, by tenfold or more. What one reactant deposits otherwise is named at about that share, and etching is a net loss of the metal. Such rates assume an endless supply of gas. Self-limited growth needn't be saturated, since the cycle may clear the residues that stop a reactant by itself. A window is where growth is self-limited, the metal's share of the deposit is within 9 at.% of the film's, the precursor doesn't go on depositing with its residues, and no foreign solid is named. One is named only if it's favoured at the end of every dose (in unlimited growth, of the precursor's), among the elements and the incomplete set of compounds, nearly all binary, that were calculated. The face also has to hold over one atom a nm² of each of its foreign elements, even if only in whole ligands, so a solid may be favoured within a window too. Of several, the one that gains most for each of its atoms is named, though another may be more stable. Wherever growth passed those tests as self-limited, up to five cycles were also run with the precursor's dose 100 times as long, and likewise with that of any co-reactant with Al or Zn. The precursor's part of a deposit is its metal, and that co-reactant's is all the rest. Unless that part was then under 4.5 atoms a nm², or under 7.5 times the usual growth, whole runs followed with the dose 10 and 100 times as long, and one that swings gives its mean. A rise from one length to the next is steep if each usual dose's length adds over 0.15 atoms a nm², and over a quarter of the usual growth. Growth doesn't count as self-limited where that part passes 45 atoms a nm² (80 for the precursor on a metal, with a co-reactant of Si or B, or with one of Al or Zn where the precursor alone deposits under 0.15) with or after a steep rise, even if it then levels off. Where the hundredfold dose gave under 45, but over 13.5 and over 22.5 times the usual growth, a dose 1,000 times as long was run too, which counts only if its own rise is steep. All those runs start from the clean face, which a longer dose can poison sooner, so a rise can be missed. The amounts are given up to 400 °C, and not for the further runs. All four functionals put every checked deposition from a halide, a carbonyl or RuO4 too far uphill, by about half of its enthalpy's mean size, so a lack of growth, or etching, may be false even where they agree.", "doubt": "As the precursor lands, a ligand already lets go of much of its hold on the metal, so its binding includes that, and its first barriers aren't those of the whole molecule. Whether a search finds such a form is partly chance, and can make similar precursors' binding differ by over 2 eV. The precursor's carbon has no sink in the model's main runs, so any that stays shuts the face, and limits the growth by assumption. A lack of deposition by the precursor alone, or a window's upper end, is therefore no sign that it's stable. In the other limit, if its carbon can also become graphite with no barrier, which may be too easy, the precursor alone first goes on depositing at 475 °C in rev-vdW-DF2. Only bare C atoms and chains become graphite, so any other fragments can jam the face, and delay that by over 100 K. Near or below the simulated amounts of Si*, DFT's layers rebuild the face or react, so their saturation is unsure, and a real face may go on reacting.", "rev-vdW-DF2": {"outcomes": {"50 to 100 °C": "self-limited growth, off the film's composition, with solid Si3N4 favoured", "125 °C": "no growth of Ni2Si, with solid SiC favoured", "150 °C": "no growth of Ni2Si, with solid C favoured", "175 °C": "no growth of Ni2Si", "200 °C": "no growth of Ni2Si, with solid SiC favoured", "225 to 450 °C": "no growth of Ni2Si, with solid C favoured", "475 to 650 °C": "self-limited growth, off the film's composition, with solid C favoured"}, "°C": [100, 150, 200, 250, 300, 350, 400], "Ni in a cycle": [1.4, 0.12, 0, 0, 0, 0, 0], "Si in a cycle": [2.9, 0.23, 0, 0, 0, 0, 0], "Ni from the precursor alone, with no sink for its carbon": [0.015, 0.015, 0, 0, 0, 0, 0], "Ni from the precursor alone, if its residues can form solids, and its carbon graphite, with no barrier": [0.015, 0.015, 0, 0, 0, 0, 0.02], "still_changing_in_the_last_cycle": "100 and 150 °C", "earlier_cycles_that_did_grow_where_the_last_doesn't,_if_ten_or_more": {"125 °C": 30, "150 °C": 79, "175 °C": 29, "200 °C": 14}, "C left in broken ligands by its first dose": [0.98, 4.1, 9.4, 19, 20, 22, 21]}, "r²SCAN+rVV10": {"outcomes": {"50 °C": "no growth of Ni2Si, with solid Si3N4 favoured", "75 °C": "self-limited growth, with solid Si3N4 favoured", "100 °C": "self-limited growth, off the film's composition, with solid C favoured", "125 to 175 °C": "no growth of Ni2Si, with solid C favoured", "200 °C": "no growth of Ni2Si, with solid SiC favoured", "225 to 325 °C": "no growth of Ni2Si, with solid C favoured", "350 to 375 °C": "no growth of Ni2Si, with solid SiC favoured", "400 to 475 °C": "no growth of Ni2Si, with solid C favoured", "500 to 650 °C": "self-limited growth, off the film's composition, with solid C favoured"}, "°C": [100, 150, 200, 250, 300, 350, 400], "Ni in a cycle": [0.75, 0, 0, 0, 0, 0, 0], "Si in a cycle": [1.5, 0, 0, 0, 0, 0, 0], "Ni from the precursor alone, with no sink for its carbon": [0.0093, 0.027, 0, 0, 0, 0, 0], "Ni from the precursor alone, if its residues can form solids, and its carbon graphite, with no barrier": [0.0093, 0.027, 0, 0, 0, 0, 0.0099], "still_changing_in_the_last_cycle": "100 to 150 °C", "earlier_cycles_that_did_grow_where_the_last_doesn't,_if_ten_or_more": {"125 °C": 20, "150 °C": 16}, "C left in broken ligands by its first dose": [0.25, 1.7, 10, 19, 20, 20, 20], "at_50_°C_where_the_cycles_give_no_growth": {"left_on_each_nm2": {"SiCH3*": 6.5, "NiCp(NO)*": 2.8}, "most_limiting_step": "SiCH3* → CH3* + Si*, in the dose and purge of SiH3CH3. Its barrier on the bare face is 1.13 eV. Made ten times faster both ways, it raises the growth a few cycles later from 0.011 to 0.045, the most of 21 tried that pile up no residue. Over the last 20 of 200 more cycles the mean growth is 0.045 with that haste, and 0.011 without."}}, "optB88-vdW": {"outcomes": {"50 to 100 °C": "self-limited growth, off the film's composition, with solid Si3N4 favoured", "125 °C": "no growth of Ni2Si, with solid C favoured", "150 to 225 °C": "no growth of Ni2Si, with solid SiC favoured", "250 to 650 °C": "no growth of Ni2Si, with solid C favoured"}, "°C": [100, 150, 200, 250, 300, 350, 400], "Ni in a cycle": [1.6, 0, 0, 0, 0, 0, 0], "Si in a cycle": [3.1, 0, 0, 0, 0, 0, 0], "Ni from the precursor alone, with no sink for its carbon": [0, 0.025, 0, 0, 0, 0, 0], "Ni from the precursor alone, if its residues can form solids, and its carbon graphite, with no barrier": [0, 0.025, 0, 0, 0, 0, 0.017], "still_changing_in_the_last_cycle": "125 and 575 °C", "C left in broken ligands by its first dose": [1.8, 4.6, 6.3, 18, 22, 21, 21]}, "RPBE": {"outcomes": {"50 to 75 °C": "no growth of Ni2Si, with solid Si3N4 favoured", "100 to 650 °C": "no growth of Ni2Si, with solid C favoured"}, "°C": [100, 150, 200, 250, 300, 350, 400], "Ni in a cycle": [0, 0, 0, 0, 0, 0, 0], "Si in a cycle": [0, 0, 0, 0, 0, 0, 0], "Ni from the precursor alone, with no sink for its carbon": [0, 0, 0, 0, 0, 0, 0], "Ni from the precursor alone, if its residues can form solids, and its carbon graphite, with no barrier": [0, 0, 0, 0, 0, 0.0056, 0], "C left in broken ligands by its first dose": [1.3, 5.0, 7.8, 10, 11, 11, 11], "at_400_°C_where_the_cycles_give_no_growth": {"left_on_each_nm2": {"Si*": 15, "CHCHC*": 2.6, "C2*": 1.7, "cyclo[CCCHCHCH]*": 0.68}, "most_limiting_step": "CHC* + H* → C2H2*, in the dose and purge of SiH3CH3. Its barrier on the bare face is 0.65 eV. Made ten times faster both ways, it raises the growth a few cycles later from 0.00091 to 0.0017, the most of 2 tried that pile up no residue. Over the last 20 of 200 more cycles the mean growth is 0.0023 with that haste, and 0.0003 without."}}, "rev-vdW-DF2, if every adsorbate crowds every other": {"50 to 500 °C": "no growth of Ni2Si", "525 to 650 °C": "no growth of Ni2Si; the precursor by itself deposits more if its residues can form Ni3C (which is unstable to its elements at 300 °C, and so stands for an impure film)"}}, "one_simulated_cycle": {"about": "Cycle 100 of rev-vdW-DF2's simulation at 75 °C, on each nm². Only the largest amounts are given.", "doses": [{"dose": "NiCp(NO)", "gases_given_off_less_taken_up": {"NiCp(NO)(g)": -1.7, "NO(g)": 1.7, "CpH(g)": 0.035}, "left_after_its_purge": {"Si*": 15, "NO*": 2.9, "NiCp(NO)*": 1.6}, "change_in_solids": {"NiSi2(s)": 0.047}}, {"dose": "SiH3CH3", "gases_given_off_less_taken_up": {"SiH3CH3(g)": -3.3, "H2(g)": 3.1, "CH4(g)": 2.7, "CpH(g)": 1.6, "C2H4(g)": 0.31}, "left_after_its_purge": {"Si*": 15, "NO*": 4.5}, "change_in_solids": {"NiSi2(s)": 1.6}}]}, "simulated_window_up_to_400_°C": {"rev-vdW-DF2": "none", "r²SCAN+rVV10": "none", "optB88-vdW": "none", "RPBE": "none", "agreement": "No functional has one.", "rev-vdW-DF2, if every adsorbate crowds every other": "none", "self-limited growth, without the window's other conditions": {"rev-vdW-DF2": "50 to 100 °C", "r²SCAN+rVV10": "75 to 100 °C", "optB88-vdW": "50 to 100 °C", "RPBE": "none"}}}